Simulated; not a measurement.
{"formula": "PbGeO3", "space_group": "R-3", "property": "orbital make-up of the electronic states", "method": {"name": "r²SCAN, with Löwdin's projections of the states", "program": "our DFT code", "known_error": "In our tests on 61 crystals, our DFT code and VASP agreed within 0.05 eV on a centre and 1 point on a share nine times in ten, but another choice of orbitals often changes a share by 10 to 60% of itself, and typically moves a centre by 0.1 eV, or by 0.3 for an early metal's d and 0.7 for a metal's p."}, "notes": ["Our DFT code projects the states on free atoms' orbitals, made orthogonal by Löwdin's method, and our own script averages over energy, so counts and shares are approximate.", "A shell's centre is the mean energy of the middle 80% of its filled states, over all its element's atoms, and its marks are the means around their 10% and 90% points. Its count includes its share of the bonds, so a formally empty shell has one too.", "What a shell has below the lowest energy that is counted, as in the 2s bands of N, O and F, is left out, so its count can be short.", "Energies are from the valence-band top, and states are counted down to −12 eV, or −17 for Pb 6s and Ge 4s. A shell may have gaps between its marks, so its centre is a mean and needn't be a level. Weight in a distant band can pull a mark far out, and the centre too.", "The shares of the highest filled and the lowest empty state are means over any states that are degenerate with them. Those within 0.3 eV can differ, since a flatter band nearby can outweigh that state.", "The rest of the states lies in shells that aren't named, such as most elements' outer s, or in no orbital, as between the atoms.", "These states are calculated without spin–orbit coupling, which would split Pb 6p.", "The remaining notes are on the crystal's structure and ground state.", "The gap in r²SCAN is typically 20 to 30% too narrow, by our tests.", "With spin–orbit coupling a gap in r²SCAN is usually too narrow, so it needn't be nearer the real one than the gap without."], "caution": "The crystal's structure or ground state is in some doubt; see the notes after the results.", "values": {"filled_shells": {"Pb 6s": {"electrons_per_atom": 1.8, "centre_eV": -5.41, "lower_mark_eV": -7.7, "upper_mark_eV": -0.6}, "Pb 6p": {"electrons_per_atom": 1.0, "centre_eV": -2.91, "lower_mark_eV": -5.5, "upper_mark_eV": -0.7}, "Ge 4s": {"electrons_per_atom": 0.5, "centre_eV": -7.74, "lower_mark_eV": -8.9, "upper_mark_eV": -4.9}, "Ge 4p": {"electrons_per_atom": 1.0, "centre_eV": -4.51, "lower_mark_eV": -6.8, "upper_mark_eV": -2.7}, "O 2p": {"electrons_per_atom": 5.0, "centre_eV": -2.89, "lower_mark_eV": -6.4, "upper_mark_eV": -1.1}}, "shares_within_0.3_eV_of_the_valence_band_top_percent": {"O 2p": 64, "Pb 6s": 24, "Pb 6p": 10, "Ge 4p": 1, "the rest": 2}, "shares_within_0.3_eV_of_the_conduction_band_bottom_percent": {"Pb 6p": 58, "O 2p": 11, "Ge 4s": 11, "Ge 4p": 2, "Pb 6s": 1, "the rest": 17}, "shares_of_the_highest_filled_state_percent": {"O 2p": 62, "Pb 6s": 27, "Pb 6p": 9, "the rest": 2}, "shares_of_the_lowest_empty_state_percent": {"Pb 6p": 60, "O 2p": 10, "Ge 4s": 10, "Ge 4p": 2, "the rest": 17}}, "structure": {"cell": {"a": 15.636, "c": 7.289}, "sites": [["Pb", "18f", 0.0466, 0.2542, 0.463], ["Ge", "18f", 0.0428, 0.2204, 0.9778], ["O", "18f", 0.0004, 0.2538, 0.7852], ["O", "18f", 0.0167, 0.4532, 0.8013], ["O", "18f", 0.056, 0.8769, 0.8986]], "relaxed_in": "r²SCAN", "starting_structure": "a measured one from the Crystallography Open Database"}, "ground_state": {"method": "r²SCAN", "program": "our DFT code", "energy_above_hull_meV_per_atom": 0, "magnetic_order": "none"}, "notes_on_the_results": {"notes": ["The remaining notes are on the crystal's structure and ground state.", "The ground state's band edges weren't searched for again with spin–orbit coupling, so its gap with that may be too wide."]}, "run_times": {"this_property": ["Our DFT code, r²SCAN single point with density of states (30 atoms, 4×4×4 k-mesh, 9×9×9 k-mesh for the density of states): 62 s on 16 vCPUs (AMD EPYC)."]}}